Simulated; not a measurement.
{"formula": "LaAgGa2", "space_group": "Cmcm", "property": "electric field gradients and quadrupole couplings", "method": {"name": "r²SCAN", "program": "dft", "known_error": "In our tests on 74 crystals, 83 quadrupole couplings of various elements lay typically 10% from the measured ones, and within 25% four times in five, though small ones can be far off."}, "notes": ["The gradients are for atoms at rest. Vzz is the tensor's principal value of largest size. A coupling is the size of eQVzz/h, for the isotope's tabulated quadrupole moment Q (Stone, IAEA, INDC(NDS)-0833, 2021)."], "caution": "Some of these results are doubtful; see the notes after them.", "structure": {"cell": {"a": 4.798, "b": 10.636, "c": 6.713}, "sites": [["La", "4c", 0, 0.1082, 0.25], ["Ag", "4c", 0, 0.8038, 0.25], ["Ga", "8f", 0, 0.386, 0.0574]], "relaxed_in": "r²SCAN", "starting_structure": "a calculated one from the Alexandria database"}, "values": {"sites": {"La": {"Vzz_1e21_V_per_m2": -1.61, "asymmetry": 0.23, "isotope": "139La", "quadrupole_coupling_size_MHz": 8.0, "highest_NQR_line_MHz": 1.71}, "Ag": {"Vzz_1e21_V_per_m2": 1.65, "asymmetry": 0.71}, "Ga": {"Vzz_1e21_V_per_m2": -2.03, "asymmetry": 0.12, "Vzz_axis": "at 32° to its shortest bond (to Ga)", "isotope": "69Ga", "quadrupole_coupling_size_MHz": 8.38, "highest_NQR_line_MHz": 4.2}}}, "ground_state": {"method": "r²SCAN", "program": "dft", "energy_above_hull_meV_per_atom": 75, "magnetic_order": "none"}, "notes_on_the_results": {"notes": ["Among the atoms of Ga, Vzz lies along 2 different directions.", "By Löwdin's projections, Ga's p orbital along the axis of Vzz holds 0.75 electrons, and the two across it 0.80 each on average. These counts move charge from anions to cations, so they compare only between sites with like neighbours, and to about 0.03 electron. In our tests an imbalance of under 0.2 electron followed the gradient poorly.", "At La and Ag, a coarser mesh of k-points may change the gradient by up to a quarter, or by 0.04 × 10²¹ V/m² where it is small.", "The remaining notes are on the crystal's structure and ground state.", "Another structure of this formula, one built by analogy with a form of TbAgGa₂, in space group Pnma, lies 37 meV per atom below the crystal."]}, "run_times": {"this_property": ["r²SCAN single point with electric field gradients, 2 runs (8 atoms): 29 s (1,120 k-points) and 36 s (2,304 k-points) on 16 vCPUs (Intel Xeon).", "r²SCAN single point (8 atoms, 576 k-points): 55 s on 4 vCPUs (Intel Xeon).", "Together these used 21 vCPU-minutes."]}}